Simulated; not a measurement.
{"formula": "C12H5Cl2F4Hg2NO2", "space_group": "P2_1", "property": "electric field gradients and quadrupole couplings", "method": {"name": "r²SCAN+rVV10", "program": "dft", "known_error": "These runs use's own PAW data, which differ from the ground state's."}, "notes": ["The gradients are for atoms at rest. Vzz is the tensor's principal value of largest size. A coupling is the size of eQVzz/h, for the isotope's tabulated quadrupole moment Q (Stone, IAEA, INDC(NDS)-0833, 2021). A site's number counts its element's sites in the structure's order.", "Spin–orbit coupling is left out, which can move the gradients at and beside Hg. In our tests it moved some heavy elements' by next to nothing, and Bi's in Bi₂Se₃ by over half.", "Our tests had no ²H, and no ¹⁴N in a molecule. Where water or a CH₃, NH₃ or NH₄ group turns, a measured coupling is an average, and can be far smaller.", "The remaining notes are on the crystal's structure and ground state.", "In a crystal of molecules, the gap in r²SCAN+rVV10 was typically 35 to 45% narrower than by G₀W₀ in our tests."], "caution": "Some of these results are doubtful; see the notes after them.", "values": {"sites": {"N": {"Vzz_1e21_V_per_m2": -2.47, "asymmetry": 0.08, "isotope": "14N", "quadrupole_coupling_size_MHz": 1.22, "highest_NQR_line_MHz": 0.941}, "H1": {"Vzz_1e21_V_per_m2": 2.77, "asymmetry": 0.05, "isotope": "2H", "quadrupole_coupling_size_MHz": 0.191, "highest_NQR_line_MHz": 0.146}, "H2": {"Vzz_1e21_V_per_m2": 2.73, "asymmetry": 0.06, "isotope": "2H", "quadrupole_coupling_size_MHz": 0.189, "highest_NQR_line_MHz": 0.145}, "H3": {"Vzz_1e21_V_per_m2": 2.75, "asymmetry": 0.05, "isotope": "2H", "quadrupole_coupling_size_MHz": 0.19, "highest_NQR_line_MHz": 0.145}, "H4": {"Vzz_1e21_V_per_m2": 2.68, "asymmetry": 0.04, "isotope": "2H", "quadrupole_coupling_size_MHz": 0.185, "highest_NQR_line_MHz": 0.141}, "H5": {"Vzz_1e21_V_per_m2": 2.74, "asymmetry": 0.06, "isotope": "2H", "quadrupole_coupling_size_MHz": 0.19, "highest_NQR_line_MHz": 0.145}, "Hg1": {"Vzz_1e21_V_per_m2": -74.6, "asymmetry": 0.12, "Vzz_axis": "towards a neighbouring C", "isotope": "201Hg", "quadrupole_coupling_size_MHz": 698, "highest_NQR_line_MHz": 350}, "Hg2": {"Vzz_1e21_V_per_m2": -74.3, "asymmetry": 0.17, "Vzz_axis": "towards a neighbouring C", "isotope": "201Hg", "quadrupole_coupling_size_MHz": 696, "highest_NQR_line_MHz": 349}, "C1": {"Vzz_1e21_V_per_m2": 3.29, "asymmetry": 0.22}, "C2": {"Vzz_1e21_V_per_m2": 3.27, "asymmetry": 0.07}, "C3": {"Vzz_1e21_V_per_m2": -3.19, "asymmetry": 0.55}, "C4": {"Vzz_1e21_V_per_m2": 3.76, "asymmetry": 0.04}, "C5": {"Vzz_1e21_V_per_m2": 3.68, "asymmetry": 0.25}, "C6": {"Vzz_1e21_V_per_m2": 3.36, "asymmetry": 0.04}, "C7": {"Vzz_1e21_V_per_m2": 3.83, "asymmetry": 0.84}, "C8": {"Vzz_1e21_V_per_m2": 1.73, "asymmetry": 0.62}, "C9": {"Vzz_1e21_V_per_m2": 4.09, "asymmetry": 0.63}, "C10": {"Vzz_1e21_V_per_m2": 1.94, "asymmetry": 0.4}, "C11": {"Vzz_1e21_V_per_m2": 3.97, "asymmetry": 0.69}, "C12": {"Vzz_1e21_V_per_m2": 4.08, "asymmetry": 0.76}, "O1": {"Vzz_1e21_V_per_m2": -21.5, "asymmetry": 0.69, "isotope": "17O", "quadrupole_coupling_size_MHz": 13.3, "highest_NQR_line_MHz": 3.7}, "O2": {"Vzz_1e21_V_per_m2": -22.5, "asymmetry": 0.55, "isotope": "17O", "quadrupole_coupling_size_MHz": 13.9, "highest_NQR_line_MHz": 3.96}, "Cl1": {"Vzz_1e21_V_per_m2": 19.0, "asymmetry": 0.37, "isotope": "35Cl", "quadrupole_coupling_size_MHz": 37.5, "highest_NQR_line_MHz": 19.1}, "Cl2": {"Vzz_1e21_V_per_m2": 18.6, "asymmetry": 0.08, "isotope": "35Cl", "quadrupole_coupling_size_MHz": 36.7, "highest_NQR_line_MHz": 18.4}, "F1": {"Vzz_1e21_V_per_m2": 27.9, "asymmetry": 0.13}, "F2": {"Vzz_1e21_V_per_m2": 28.4, "asymmetry": 0.13}, "F3": {"Vzz_1e21_V_per_m2": 28.4, "asymmetry": 0.15}, "F4": {"Vzz_1e21_V_per_m2": 27.5, "asymmetry": 0.16}}}, "structure": {"cell": {"a": 6.916, "b": 7.043, "c": 15.076, "beta": 99.42}, "sites": [["N", "2a", 0.1571, 0.0044, 0.2881], ["H", "2a", 0.1015, 0.9382, 0.1114], ["H", "2a", 0.1417, 0.1751, -0.0073], ["H", "2a", 0.229, 0.5074, 0.0355], ["H", "2a", 0.2451, 0.3664, 0.3135], ["H", "2a", 0.2787, 0.6051, 0.1958], ["Hg", "2a", 0.1548, 0.1196, 0.6297], ["Hg", "2a", 0.3577, 0.6771, 0.5645], ["C", "2a", 0.1396, 0.0845, 0.1282], ["C", "2a", 0.1614, 0.2177, 0.0626], ["C", "2a", 0.1721, 0.1426, 0.2175], ["C", "2a", 0.2115, 0.4045, 0.0869], ["C", "2a", 0.2225, 0.3277, 0.2431], ["C", "2a", 0.2413, 0.4596, 0.1768], ["C", "2a", 0.2452, 0.9389, 0.8118], ["C", "2a", 0.246, 0.9078, 0.7213], ["C", "2a", 0.2976, 0.7976, 0.8753], ["C", "2a", 0.3081, 0.7315, 0.6935], ["C", "2a", 0.352, 0.6209, 0.8475], ["C", "2a", 0.3583, 0.5914, 0.7572], ["O", "2a", 0.0723, 0.8535, 0.2658], ["O", "2a", 0.2296, 0.0449, 0.3652], ["Cl", "2a", 0.0627, 0.3435, 0.5161], ["Cl", "2a", 0.4322, 0.62, 0.4213], ["F", "2a", 0.1944, 0.1083, 0.8417], ["F", "2a", 0.2967, 0.8295, 0.9625], ["F", "2a", 0.4014, 0.4833, 0.9076], ["F", "2a", 0.4227, 0.4203, 0.734]], "relaxed_in": "r²SCAN+rVV10", "starting_structure": "a measured one from the Crystallography Open Database"}, "ground_state": {"method": "r²SCAN+rVV10", "program": "dft", "energy_above_hull_meV_per_atom": 435, "magnetic_order": "none"}, "notes_on_the_results": {"notes": ["We haven't compared a gradient at Hg1 and Hg2 with measurement, so the known error doesn't cover it.", "Where the asymmetry is near 1, Vzz's sign and axis say little."]}, "run_times": {"this_property": ["r²SCAN+rVV10 single point with electric field gradients (56 atoms, 60 k-points): 3.8 min on 4 vCPUs (Intel Xeon)."]}}